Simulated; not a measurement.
{"material": "amorphous Ge₁₄Sb₅Te₈₁", "family": "selector and phase-change alloys", "design": {"base": "Te", "second": "Sb", "second_percent": 5, "third": "Ge", "third_percent": 14, "fourth": null, "fourth_percent": 0}, "nominal_atomic_percent": {"Ge": 14.0, "Sb": 5.0, "Te": 81.0}, "method": "A learned potential (a NEP) cooled 6 melts of about 100 atoms (starting temperature 1200 K) at 0.7 K/ps, under 0.3 GPa, and another, PET-MAD, annealed them. r²SCAN+rVV10 then relaxed each glass's atoms and volume at 0 K. The melts were cooled under a load, which was chosen to bring six trial glasses near their measured densities. So fast a quench leaves more disorder than a real glass has, and the composition may really crystallise or unmix. VASP then calculated the cells in r²SCAN+rVV10 at one k-point, without spin. A learned potential proposes how the ions follow a strain or a field, and directions in which it slides are pinned. That can leave one cell's modulus a fifth too high. The moduli are Voigt's averages, an upper bound. Neighbours are counted within 0.4 Å of the sum of their covalent radii but not across four-membered rings, and their means are over the atoms. The mean bond length averages each kind of bond's median. The formation energy is from the elements' crystals and molecules, with no correction. The electrons' responses are plain r²SCAN's. The spectrum is of independent electrons on a finer mesh, with the empty bands raised by HSE06's shift. Tauc's line is fitted where α is 100,000 to 400,000 per cm. The index is at 1550 nm, from that spectrum alone. The index leaves out the defects' absorption, below the Tauc gap or under 0.25 eV in r²SCAN. A nearly gapless cell's index can be a fifth from the others'.", "check_against_measurements": {"summary": "Against measurements on chalcogenide films and glasses, this method's mean error, and its root-mean-square error in a change, were: density 3% low and 4% (32 cases, and 1 with no value); Young's modulus 14% low and 20% (32 cases); index 7% high and 11% (18 cases); dielectric constant κ 4% high and 24% (8 cases, and 2 with no value); Tauc gap 22% low and 29% (27 cases). Over amorphous materials of all sorts, they were 1% high and 2% for 50 bond lengths, and 1% high and 13% for 53 coordination numbers. Between like materials the Tauc gap did no better than predicting no change. There were too few cases to judge dielectric constant κ. No formation energy or thermal conductivity was compared.", "properties": {"density": {"bar": "met", "least_change_taken_as_resolved": "10%"}, "Young's modulus": {"bar": "missed, with an error in a change of 20%, against a bar of 13% and 44% for predicting no change", "least_change_taken_as_resolved": "22%"}, "refractive index": {"bar": "missed, with an error in a change of 11%, against a bar of 3.5% and 22% for predicting no change", "least_change_taken_as_resolved": "13%"}, "mean bond length": {"bar": "missed, with an error in a change of 2.7% among films, against a bar of 2% and 22% for predicting no change", "least_change_taken_as_resolved": "4%"}, "mean coordination number": {"bar": "missed, with an error in a change of 13% (15% among films), against a bar of 10% and 69% for predicting no change", "least_change_taken_as_resolved": "17%"}}, "failed": {"Tauc gap, between like materials": "an error in a change of 29%, against a bar of 9% and 24% for predicting no change"}}, "remarks": ["Tauc's line is fitted to the cells' mean r²SCAN spectrum of independent electrons, raised by that much, where α is 100,000 to 400,000 cm⁻¹."], "density_g_per_cm3": {"mean": 5.551, "standard_error": 0.025, "cells": 6}, "youngs_modulus_gpa": {"mean": 20.115, "standard_error": 0.854, "cells": 6}, "refractive_index": {"mean": 4.666, "standard_error": 0.085, "cells": 4}, "tauc_gap_ev": {"mean": 0.638, "standard_error": 0.054, "cells": 4}, "mean_coordination": {"mean": 2.491, "standard_error": 0.009, "cells": 6}, "mean_bond_length_angstrom": {"mean": 2.766, "standard_error": 0.004, "cells": 6}, "formation_energy_ev_per_atom": {"mean": 0.078, "standard_error": 0.004, "cells": 6}, "neighbours": {"Ge": {"Ge": {"number": 0.071, "median_distance_angstrom": 2.476}, "Te": {"number": 3.702, "median_distance_angstrom": 2.643}}, "Sb": {"Ge": {"number": 0.033, "median_distance_angstrom": 2.694}, "Te": {"number": 3.233, "median_distance_angstrom": 2.904}}, "Te": {"Ge": {"number": 0.641, "median_distance_angstrom": 2.643}, "Sb": {"number": 0.2, "median_distance_angstrom": 2.904}, "Te": {"number": 1.377, "median_distance_angstrom": 2.844}}}, "spectrum": {"note": "Near and below the gap it includes the defect states that so fast a quench leaves.", "photon_energy_ev": [0.1, 0.6, 1.1, 1.6, 2.1, 2.6, 3.1, 3.6], "epsilon_2": [0.0, 4.674, 8.371, 16.277, 19.351, 18.37, 15.479, 12.272]}, "notes_on_the_results": {"remarks": ["Cell 1 gave no response to a field. Its Born charges missed their sum rule by over 0.1 e an atom, as a stalled run's can, and it is left out.", "Cell 2 gave no response to a field. Its Born charges missed their sum rule by over 0.1 e an atom, as a stalled run's can, and it is left out.", "Cell 3 gave no response to a field. The electrons didn't reach self-consistency.", "Cell 4 gave no response to a field. The electrons didn't reach self-consistency.", "HSE06's highest filled and lowest empty levels at Γ, which may be a defect's, lie 1.01, 0.53, 0.87, 0.55 eV apart in the cells. It puts the six levels on each side of the gap 0.31 eV further apart, on average, than r²SCAN does.", "The cells' own indices are 4.506, 4.651, 4.628, 4.903, and those cells' mean density is 5.536 g/cm³.", "These cells' mean spectrum absorbs at the index's wavelength (α is about 30,000 cm⁻¹), so that figure is the real part."]}, "run_times": ["melt and quench on a learned NEP in LAMMPS, and an anneal on PET-MAD-S 1.6, 6 runs (97 to 102 atoms): 1,028 to 1,379 s each on 4 vCPUs (AMD EPYC).", "r²SCAN+rVV10 relaxation in VASP, 6 runs (97 to 102 atoms): 1,617 to 3,005 s each on 16 vCPUs (AMD EPYC, Intel Xeon).", "r²SCAN response to a field in VASP, 2 runs (97 to 102 atoms): 5,044 to 7,239 s each on 16 vCPUs (AMD EPYC).", "r²SCAN+rVV10 elastic constants in VASP, 6 runs (97 to 102 atoms): 841 to 2,002 s each on 16 vCPUs (AMD EPYC, Intel Xeon).", "HSE06 levels in VASP, 4 runs (97 to 102 atoms): 176 to 230 s each on 16 vCPUs (AMD EPYC, Intel Xeon).", "r²SCAN optical spectrum in VASP, 4 runs (97 to 102 atoms): 527 to 794 s each on 16 vCPUs (AMD EPYC, Intel Xeon).", "r²SCAN response to a field in VASP, with no result, 2 runs: 9,783 to 21,460 s each on 16 vCPUs (AMD EPYC)."]}